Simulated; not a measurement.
{"formula": "Cs7Ca4(N3)15", "space_group": "P-1", "property": "relaxed structure and formation energy", "method": {"name": "r²SCAN", "program": "dft", "known_error": "On compounds other than oxides and halides in our tests, it missed measured formation enthalpies by 0.06 eV per atom and volumes by 1.6% on average. Its competing phases and elements may have used any of our builds. Put on one zero, their energies agreed within 0.13 meV per atom in nine of ten, but about one magnetic run in fifty ended in another state."}, "notes": ["The hull is built from a list of measured and predicted phases of these elements, in the same method. Most of those were relaxed by a learned potential and then loosely by DFT, which in a few left the potential's cell as it was.", "A label such as Cs1 counts that element's sites, in the structure's order.", "The formation energy is relative to bcc Cs, fcc Ca and N₂ molecules.", "Our list of phases has no other structure of this formula, so none was compared.", "r²SCAN makes azides too stable beside N₂. In our tests without dispersion, 11 metal azides all came out below their measured formation enthalpies (Gray and Waddington, 1956, Proc. R. Soc. Lond. A 235, 106), by 0.5 to 1.1 eV for each N₃ group. So an azide can seem stable though the real one would release energy by giving off N₂.", "The gap in r²SCAN is typically 20 to 30% too narrow, by our tests."], "values": {"formation_energy_eV_per_atom": -0.201, "energy_above_hull_meV_per_atom": 39, "cohesive_energy_eV_per_atom": 4.28, "band_gap_eV": 4.4, "gap_is_direct": false, "least_direct_gap_eV": 4.44, "density_g_per_cm3": 2.84, "volume_Å3_per_atom": 17.98, "magnetic_order": "none", "dimensions_of_bonding": 3, "is_polar": false, "nearest_neighbours_Å": {"N–N": 1.16, "Ca–N": 2.38, "Cs–N": 3.2}, "neighbours": {"Cs1": "18 N at 3.25 to 3.99 Å [4 more N at 4.14 to 4.21 Å]", "Cs2": "17 N at 3.21 to 3.93 Å [4 more N at 4.18 to 4.28 Å]", "Cs3": "12 N at 3.20 to 3.57 Å [6 more N at 3.79 to 3.87 Å]", "Cs4": "15 N at 3.21 to 3.79 Å [4 more N at 3.92 to 4.02 Å]", "Ca1 and Ca2": "7 N at 2.38 to 2.70 Å [2 more N at 3.20 to 3.28 Å]", "N1, N19 and N20": "2 N at 1.16 to 1.19 Å (179 to 180° apart)", "N2 and N10": "1 N at 1.17 Å and 4 Cs at 3.21 to 3.57 Å", "N3": "1 N at 1.17 Å, 1 Ca at 2.54 Å and 2 Cs at 3.25 and 3.69 Å", "N4, N8 and N12": "2 N at 1.17 to 1.18 Å (178 to 179° apart) and 2 Cs at 3.27 to 3.47 Å", "N5, N6, N11, N13 and N21": "1 N at 1.17 to 1.18 Å, 1 Ca at 2.38 to 2.50 Å and 2 Cs at 3.20 to 3.51 Å", "N7 and N18": "1 N at 1.17 to 1.18 Å, 1 Ca at 2.45 to 2.70 Å and 3 Cs at 3.22 to 3.88 Å", "N9 and N17": "2 N at 1.17 Å (179° apart) and 1 Cs at 3.40 to 3.46 Å", "N14": "1 N at 1.17 Å, 1 Ca at 2.50 Å and 1 Cs at 3.33 Å", "N15": "1 N at 1.17 Å, 1 Ca at 2.39 Å and 3 Cs (1 at 3.65, 1 at 3.80 and 1 at 3.84 Å)", "N16": "1 N at 1.16 Å and 3 Cs (1 at 3.24, 1 at 3.29 and 1 at 3.36 Å)", "N22 and N23": "1 N at 1.18 to 1.19 Å, 2 Ca at 2.49 to 2.58 Å and 1 Cs at 3.35 to 3.36 Å"}, "lowest_mixture_of_other_formulas": [{"formula": "CsN3", "space_group": "I4/mcm", "share_of_atoms": 0.5, "formation_energy_eV_per_atom": -0.192, "structure_is_from": "the Materials Project"}, {"formula": "N2", "space_group": "Pa-3", "share_of_atoms": 0.286, "formation_energy_eV_per_atom": -0.016, "structure_is_from": "the Materials Project"}, {"formula": "CaN2", "space_group": "I4/mmm", "share_of_atoms": 0.214, "formation_energy_eV_per_atom": -0.648, "structure_is_from": "the Materials Project"}], "energy_above_that_mixture_meV_per_atom": 39}, "measured": ["Measured at an unlisted temperature: a = 9.338 Å, b = 10.786 Å, c = 11.684 Å, α = 92.59°, β = 107.86° and γ = 113.69° (Krischner et al., Zeitschrift für Kristallographie 167, 83, 1984; COD 8104361). The relaxed volume is the same. In the measured cell, the relaxed fractional coordinates put every atom within 0.09 Å of its measured place.", "Measured: volume 17.97 Å³/atom (diffraction)."], "structure": {"cell": {"a": 9.247, "b": 10.878, "c": 11.678, "alpha": 93.18, "beta": 107.72, "gamma": 113.31}, "sites": [["Cs", "1a", 0, 0, 0], ["Cs", "2i", 0.0707, 0.4703, 0.8147], ["Cs", "2i", 0.2326, 0.3727, 0.4833], ["Cs", "2i", 0.3502, 0.9566, 0.7749], ["Ca", "2i", 0.2577, 0.9611, 0.3819], ["Ca", "2i", 0.4315, 0.5414, 0.1472], ["N", "1b", 0, 0, 0.5], ["N", "2i", 0.0107, 0.7562, 0.8113], ["N", "2i", 0.0452, 0.1021, 0.7513], ["N", "2i", 0.0651, 0.3048, 0.1303], ["N", "2i", 0.128, 0.7506, 0.4512], ["N", "2i", 0.144, 0.0517, 0.5149], ["N", "2i", 0.1398, 0.3661, 0.0704], ["N", "2i", 0.152, 0.6879, 0.5287], ["N", "2i", 0.1629, 0.1997, 0.755], ["N", "2i", 0.1714, 0.6257, 0.6057], ["N", "2i", 0.2179, 0.8433, 0.1773], ["N", "2i", 0.2548, 0.7685, 0.1296], ["N", "2i", 0.2804, 0.298, 0.758], ["N", "2i", 0.2902, 0.6933, 0.0807], ["N", "2i", 0.3713, 0.1642, 0.3064], ["N", "2i", 0.4055, 0.1441, 0.0235], ["N", "2i", 0.413, 0.2797, 0.302], ["N", "2i", 0.4095, 0.6528, 0.3502], ["N", "2i", 0.4562, 0.262, 0.0348], ["N", "2i", 0.45, 0.7677, 0.3876], ["N", "2i", 0.4537, 0.3958, 0.2995], ["N", "2i", 0.4896, 0.8835, 0.4256], ["N", "2i", 0.491, 0.6177, 0.9556]], "relaxed_in": "r²SCAN", "before_relaxation": {"source": "a measured one from the Crystallography Open Database", "space_group": "P-1", "cell": {"a": 9.338, "b": 10.786, "c": 11.684, "alpha": 92.59, "beta": 107.86, "gamma": 113.69}, "sites": [["Cs", "1a", 0, 0, 0], ["Cs", "2i", 0.0754, 0.4713, 0.8177], ["Cs", "2i", 0.2291, 0.3734, 0.4797], ["Cs", "2i", 0.3476, 0.9586, 0.7768], ["Ca", "2i", 0.2577, 0.9577, 0.3814], ["Ca", "2i", 0.4344, 0.5411, 0.149], ["N", "1b", 0, 0, 0.5], ["N", "2i", 0.0155, 0.7571, 0.8138], ["N", "2i", 0.0442, 0.1092, 0.7515], ["N", "2i", 0.0654, 0.3039, 0.1311], ["N", "2i", 0.1286, 0.7443, 0.4477], ["N", "2i", 0.1391, 0.0449, 0.5133], ["N", "2i", 0.1466, 0.3662, 0.0764], ["N", "2i", 0.1509, 0.6848, 0.5291], ["N", "2i", 0.162, 0.2024, 0.7545], ["N", "2i", 0.1648, 0.6253, 0.6087], ["N", "2i", 0.2225, 0.8432, 0.1792], ["N", "2i", 0.2592, 0.7694, 0.1324], ["N", "2i", 0.2818, 0.2987, 0.7546], ["N", "2i", 0.2981, 0.6984, 0.0863], ["N", "2i", 0.361, 0.1603, 0.3051], ["N", "2i", 0.406, 0.1423, 0.028], ["N", "2i", 0.4123, 0.2783, 0.3033], ["N", "2i", 0.4152, 0.6512, 0.3526], ["N", "2i", 0.4544, 0.2608, 0.0357], ["N", "2i", 0.4573, 0.7682, 0.3907], ["N", "2i", 0.4622, 0.3962, 0.3038], ["N", "2i", 0.4928, 0.8847, 0.4281], ["N", "2i", 0.4938, 0.6185, 0.956]]}}, "notes_on_the_results": {"notes": ["DFT reaches this structure both by itself and after a learned potential has taken the relaxation's first steps. No distortion of lower symmetry was looked for, except any that an order of spins or orbitals brings, so the crystal may be unstable against one.", "Through its 7 N, each Ca shares an edge with 1 Ca. That count leaves out Cs.", "The relaxed crystal is itself among the listed phases, and the Materials Project or the COD lists a sample in its space group.", "No moments survive from a start with parallel spins.", "The band gap is indirect, from the zone-boundary point k = (−0.5, 0.5, 0.5) to a point near k = (0.12, −0.26, 0.15). The least direct gap lies at a point near k = (0.22, −0.3, 0.39). Here k is in the reciprocal axes of the conventional cell."]}, "run_times": {"relaxation_and_ground_state": ["The learned potential PET-MAD, first guess at the structure, which DFT may not use (56 atoms): 33 s on 4 vCPUs (AMD EPYC).", "r²SCAN single point, 3 runs (56 atoms): from 19 s (12 k-points, spin-polarised) to 39 s (48 k-points) on 16 vCPUs (AMD EPYC), summing to 78 s.", "r²SCAN relaxation, 2 runs (56 atoms): 25 s (8 k-points, 8 steps) and 28 s (12 k-points, 7 steps) on 16 vCPUs (AMD EPYC).", "r²SCAN single point with band energies, 3 runs (56 atoms, 12 k-points): from 28 s (bands at 30 k-points) to 61 s (bands at 74 k-points) on 16 vCPUs (AMD EPYC), summing to 2.5 min.", "Together these used 77 vCPU-minutes."]}}